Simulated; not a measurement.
{"formula": "Sr2Bi2Ti2OF2", "space_group": "I4/mmm", "property": "vacancy", "of": {"defect": "O vacancy", "charge": 0}, "method": {"name": "r²SCAN supercell, relaxed in a fixed cell", "program": "dft", "known_error": "In 25 pure metals the vacancy's energy was 0.3 eV from the measured one on average and up to 1.1 eV off, and O's in twelve oxides 0.8 eV and up to 1.9; no alloy or metallic compound was checked, and of magnetic compounds only two oxides, whose O vacancies were 0.3 and 0.9 eV too high."}, "notes": ["It is in an antiferromagnetic supercell of 72 atoms that repeats every 11.7 Å.", "In the compound the chemical potential of O is at most its element's, and wherever it is lower, the vacancy costs less by as much.", "The values leave out spin–orbit coupling.", "The remaining notes are on the crystal's structure and ground state.", "Without a U, r²SCAN can turn an insulating oxide or halide with moments into a metal.", "r²SCAN can give a metal moments that are too large, or that the real one lacks, and can choose the wrong order."], "caution": "The crystal's structure or ground state is in some doubt; see the notes after the results.", "structure": {"cell": {"a": 4.135, "c": 21.483}, "sites": [["Sr", "4e", 0, 0, 0.1856], ["Bi", "4e", 0, 0, 0.4022], ["Ti", "4c", 0, 0.5, 0], ["O", "2a", 0, 0, 0], ["F", "4d", 0, 0.5, 0.25]], "relaxed_in": "r²SCAN", "starting_structure": "a calculated one from the Materials Project"}, "values": {"formation_energy_with_its_atom_put_in_its_element_eV": 5.9, "the_same_with_no_atom_moved_eV": 6.23, "element_as": "O₂ molecules", "change_of_net_moment_muB": 0.1}, "ground_state": {"method": "r²SCAN", "program": "dft", "energy_above_hull_meV_per_atom": 0, "magnetic_order": "antiferromagnetic"}, "notes_on_the_results": {"notes": ["Relaxing moves the nearest atoms: 4 Ti by 0.16 Å outwards on average.", "A learned potential (PET-OMat) gave DFT its first guess, and found no other low minimum by pushing the atoms around this vacancy.", "The remaining notes are on the crystal's structure and ground state.", "In its magnetic order, a distortion strains the crystal by up to 0.8% and shifts atoms by up to 0.06 Å, which is averaged out in the structure that is given.", "Spin–orbit coupling takes the ground state's density of states at the Fermi level from 0.06 to 0.01 per eV per atom."]}, "run_times": {"this_property": ["The learned potential PET-OMat, relaxations of a supercell with a vacancy (71 atoms, 1 defect position): 82 s on 16 vCPUs (AMD EPYC).", "r²SCAN relaxation in a fixed cell, 2 runs (18 k-points, spin-polarised): 4.7 min (72 atoms, 6 steps) and 5.5 min (71 atoms, 7 steps) on 16 vCPUs (AMD EPYC).", "r²SCAN single point, 3 runs (spin-polarised): from 36 s (18 atoms, 72 k-points) to 3.0 min (71 atoms, 18 k-points) on 16 vCPUs (AMD EPYC), summing to 6.3 min.", "r²SCAN single point (71 atoms, 120 k-points, spin-polarised): 11 min on 32 vCPUs (AMD EPYC).", "Together these used 11 vCPU-hours.", "Its runs, timed or not, include those on the perfect crystal, but not any shared ones behind its element's energy."]}}